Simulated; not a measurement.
{"formula": "HfMnRh2", "space_group": "P4/mmm", "property": "magnetocrystalline anisotropy and orbital moments", "method": {"name": "r²SCAN with spin–orbit coupling, in the projected form, by second variation, summed by tetrahedra", "program": "dft", "known_error": "On 20 ferromagnetic metals in our tests, given their measured structures and orders, it had the measured easy direction for 16 and the anisotropy constant within a factor of two for 10, but another order can reverse its sign. r²SCAN has no unique form for spins that can tilt. On 60 random magnets with small cells, in the DFT code but with smearing, older PAW data and coarser k-meshes, the spin–orbit part in its multicollinear form, which we trust less, differed from the projected form's by a median of 21%, and had the other sign for 6. In the projected form, second variation came within 10% of self-consistent runs for 56 of the 58 of those that had both."}, "notes": ["The anisotropy is for 0 K, and includes the dipolar energy. We haven't tested the orbital moments against measurements.", "The remaining notes are on the crystal's structure and ground state.", "r²SCAN can give a metal moments that are too large, or that the real one lacks, and can choose the wrong order."], "caution": "Some of these results are doubtful; see the notes after them.", "structure": {"cell": {"a": 3.21, "c": 6.12}, "sites": [["Hf", "1a", 0, 0, 0], ["Mn", "1b", 0, 0, 0.5], ["Rh", "2h", 0.5, 0.5, 0.2529]], "relaxed_in": "r²SCAN", "starting_structure": "a calculated one from the Open Quantum Materials Database"}, "values": {"anisotropy_constant_MJ_per_m3": -0.86, "anisotropy_energy_meV_per_magnetic_atom": -0.34, "easy_plane_at_right_angles_to": "c", "direction_is_clear_of_the_k_point_error": true, "orbital_moments_μB": {"spins along c": {"Mn": 0.015, "Rh": 0.026}, "spins along a": {"Mn": 0.014, "Rh": 0.026}}}, "ground_state": {"method": "r²SCAN", "program": "dft", "energy_above_hull_meV_per_atom": 33, "magnetic_order": "antiferromagnetic"}, "notes_on_the_results": {"notes": ["In the calculated order, spins are parallel out to 4.54 Å, and opposed in all of the Mn–Mn pairs at 6.12 Å and in none at 6.42 Å. The real crystal's pattern can be another.", "Spin–orbit coupling is added to the collinear state by second variation. In r²SCAN the spin moments within atomic spheres are Mn ±4.14, Rh ±0.46 μB. The magnetic atoms are taken to be those of Mn.", "The spins lie in the plane at right angles to c. Along c they cost 0.338 meV per magnetic atom more, so K = −0.86 MJ/m³, to within about 0.03 from the k-points and how they are summed.", "In meV per magnetic atom, the energy along a less that along c is made of −0.087 from spin–orbit coupling in second variation with smearing, −0.015 from removing the smearing and −0.236 from the dipolar fields between the atoms (without a sample's shape). Half the change in each element's spin–orbit energy is Hf +0.258, Mn +0.081, Rh −0.434. That splits what two elements cause together equally between them, and would add up to the first part if second order were exact.", "Orbital moments are means over a site's atoms, projected on orthogonalised (Löwdin) atomic orbitals, in second variation, and positive where parallel to the atom's spin.", "The elements' parts nearly cancel, so second variation may be far off a self-consistent result.", "The dipolar part is summed over the spin density of the run without spin–orbit coupling. It leaves out each atom's field on itself, taking an atom to be all the points that lie nearest to it.", "In its projected form, r²SCAN sees the spin density only along the direction that is being tested, so a tilt of the spins away from that direction has no exchange field.", "The finest k-mesh has 2,304 points. The directions' energies are summed on it by tetrahedra, which have no smearing but converge more slowly with the k-mesh. The density, the spin and orbital moments and the elements' shares have a Gaussian smearing of 0.1 eV. The PAW data and the cutoff, of 528 eV, are the defaults of the DFT code.", "The remaining notes are on the crystal's structure and ground state.", "The crystal lies 33 meV per atom above another structure of this formula, one from OQMD in space group P4/mmm too but with its atoms arranged differently."]}, "run_times": {"this_property": ["r²SCAN single point (8 atoms, 288 k-points, spin-polarised): 24 s on 4 vCPUs (Intel Xeon).", "NumPy and SciPy, dipolar sum over the spin density: 4 s on 4 vCPUs (Intel Xeon).", "r²SCAN single point with force-theorem magnetic anisotropy, continued from the converged state (8 atoms, 288 k-points, 2,304-point k-mesh for the non-self-consistent bands, spin-polarised): 3.2 min on 4 vCPUs (Intel Xeon).", "Together these used 15 vCPU-minutes."]}}